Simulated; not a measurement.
{"formula": "Cu2HgGeS4", "space_group": "I-42m", "property": "second-order optical susceptibility", "method": {"name": "r²SCAN perturbation theory to third order, for the electrons at low frequency with the ions held", "program": "The DFT code, with our own scripts for the figures over directions", "known_error": "The error of these figures isn't known, since our tests against measurement counted no such run."}, "notes": ["The response has local fields but no excitons, and keeps r²SCAN's own gap, which is about 0.3 eV on its k-mesh, though a mesh can miss the band edges.", "A direction in square brackets is a lattice vector's.", "The values leave out spin–orbit coupling.", "The remaining notes are on the crystal's structure and ground state.", "The ground state's two gaps alone don't show whether spin–orbit coupling has inverted the bands.", "r²SCAN puts Cu's and Ag's filled d levels too high, so such a compound's gap is typically 0.6 to 1.1 eV too narrow, and can close."], "caution": "Some of these results are doubtful; see the notes after them.", "values": {"powder_d_pm_per_V": null, "largest_d_with_pump_and_harmonic_polarised_alike_pm_per_V": null}, "structure": {"cell": {"a": 5.507, "c": 10.494}, "sites": [["Cu", "4d", 0, 0.5, 0.25], ["Hg", "2a", 0, 0, 0], ["Ge", "2b", 0, 0, 0.5], ["S", "8i", 0.2251, 0.2251, 0.365]], "relaxed_in": "r²SCAN", "starting_structure": "a measured one from the Crystallography Open Database"}, "ground_state": {"method": "r²SCAN", "program": "dft", "energy_above_hull_meV_per_atom": 0, "magnetic_order": "none"}, "notes_on_the_results": {"notes": ["This run failed a check, so its figures are only in these notes, as calculated, and aren't given as values. In r²SCAN the least direct gap is only 0.31 eV, which is too small for us to rely on a response of third order.", "d = χ⁽²⁾/2 in pm/V, with x, y and z along a, b and c: d₁₄ = −115, and symmetry gives the rest.", "Kurtz and Perry's root mean square over orientations, as for a powder, is 97.1 pm/V. With the pump and its harmonic polarised alike, d reaches 133 pm/V, along [221].", "The electrons' refractive index at low frequency is 3.229 for light polarised across c and 3.286 along it. Miller's ratio, the powder's d over the cube of the mean susceptibility of 9.55, is 0.111 pm/V.", "The k-points, the basis and the real-space grids leave an error of up to about 14% of the largest entry of χ⁽²⁾. That is the program's own bound, whose part from the k-points was 2 to 25 times the true error in our tests. Where copper's 3d shell is filled, it lies too high in r²SCAN, which tends to make the gap far too narrow, so the electrons' response may be several times too large."]}, "run_times": {"this_property": ["r²SCAN DFPT Raman tensors and χ⁽²⁾ with their ground state (8 atoms, 4×4×4 k-mesh, 1,200-point k-mesh for the field's response in a reduced basis): 81 min on 16 vCPUs (AMD EPYC)."]}}